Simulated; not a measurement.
{"formula": "AgBr", "space_group": "Fm-3m", "property": "the elastic constants, and the bulk, shear and Young's moduli", "method": {"name": "small strains, starting from the crystal as relaxed in revPBE+D3", "program": "our DFT code", "run_in": "revPBE+D3", "as_run": ["Our DFT code strained the relaxed crystal, in revPBE+D3."], "in_general": "The cell is strained slightly along each independent direction, its atoms are relaxed, and the elastic constants are read from the stresses, in the ground state's own method and magnetic order. The moduli are Hill's means for a dense polycrystal at 0 K. They say how a perfect crystal gives at first, and nothing of when it yields or breaks. Our DFT code, VASP or ABINIT gives the forces and stresses, and our own scripts fit the constants to them. Outside our DFT code they also relax the atoms, and they correct VASP's stress for its cutoff."}, "notes": ["Our DFT code strained the relaxed crystal, in revPBE+D3."], "caution": "Some of these results are doubtful; see the notes after them.", "values": {"bulk_modulus_in_GPa": 47, "shear_modulus_in_GPa": 10, "Young's_modulus_in_GPa": 29}, "structure": {"cell": {"a": 5.713}, "sites": [["Ag", "4a", 0, 0, 0], ["Br", "4b", 0.5, 0.5, 0.5]], "relaxed_in": "revPBE+D3", "starting_structure": "a measured one from the Crystallography Open Database"}, "notes_on_the_results": {"notes": ["Elastic constants in GPa (atoms relaxed under strains of about 1%): C₁₁ = 78.4, C₁₂ = 31.2, C₄₄ = 5.5.", "A polycrystal, by Hill's mean: bulk modulus 47.0 GPa, shear modulus 10.3 GPa, Young's modulus 28.9 GPa, Poisson's ratio 0.40. The crystal is so anisotropic that the mean is only a rough guide, since Reuss's and Voigt's bounds put the shear modulus between 7.9 and 12.7 GPa."]}, "run_times": {"this_calculation": ["Our DFT code, revPBE+D3 relaxation in a fixed cell for the elastic constants, 2 runs (2 atoms, 10×10×10 k-mesh, 1 step): 3 s each on 4 vCPUs (Intel Xeon)."]}}